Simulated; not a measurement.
{"formula": "Ba6Rh2Se", "space_group": "Pnnm", "property": "band gap", "method": {"name": "HSE06, without phonons or spin–orbit coupling", "program": "dft", "known_error": "In our tests HSE06 closed several narrow gaps, of up to 0.3 eV, and an optical one of 0.75 eV. A zero can also be false where the real crystal has a lower symmetry."}, "notes": ["The calculation keeps the crystal's symmetry, so it could miss a gap that needs orbitals or charges to order, or atoms to pair."], "caution": "The crystal's structure or ground state is in some doubt; see the notes after the results.", "structure": {"cell": {"a": 7.485, "b": 7.975, "c": 13.233}, "sites": [["Ba", "4g", 0.2137, 0.1509, 0], ["Ba", "8h", 0.2478, 0.1849, 0.3287], ["Rh", "4e", 0, 0, 0.1827], ["Se", "2c", 0, 0.5, 0]], "relaxed_in": "r²SCAN", "starting_structure": "a calculated one from the Alexandria database"}, "values": {"band_gap_eV": 0.0}, "ground_state": {"method": "r²SCAN", "program": "dft", "energy_above_hull_meV_per_atom": 73, "band_gap_eV": 0.0, "magnetic_order": "none", "kind_of_order_is_decided_in_this_method": false}, "notes_on_the_results": {"notes": ["The remaining notes are on the crystal's structure and ground state.", "The magnetic order is undecided, since the runs disagree on how the lowest states rank. No moments are counted, by the atomic spheres and the net moment, but the run that gives the ground state's energy is spin-polarised, which the real crystal may not be. Its spin density's absolute value adds up to 0.21 μB per atom. Other results here may be for a state without spin. A rougher run with a net moment of 2 μB held in the primitive cell lay 7.9 meV per atom lower, so a state with moments probably lies lower.", "One run lost its moments, probably by going astray, so a state with moments probably lies lower."]}, "run_times": {"this_property": ["HSE06 single point with band energies (18 atoms, 18 k-points, bands at 10 k-points): 62 s on 32 vCPUs (Intel Xeon).", "HSE06 single point (18 atoms, 18 k-points): 34 s on 32 vCPUs (Intel Xeon).", "Together these used 51 vCPU-minutes."]}}